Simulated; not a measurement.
{"formula": "La3Ir3Zn2", "space_group": "Cmcm", "property": "plasma frequency and Fermi velocity", "method": {"name": "r²SCAN", "program": "The DFT code and BoltzTraP2 26.3.1", "known_error": "In our tests on 28 metals, its plasma frequencies missed the measured ones by 13% in the median and were mostly too high, most of all in the magnets Fe and FeSn, at 1.7 and 2.6 times the measured."}, "notes": ["BoltzTraP2 interpolated the bands from 740 irreducible k-points. The sums over the Fermi surface are at 300 K, without spin–orbit coupling. The plasma frequency is Drude's, unscreened. All electrons are taken to have one mean free path λ, which isn't calculated. Correlations that make electrons heavier are left out."], "structure": {"cell": {"a": 4.12, "b": 11.947, "c": 14.332}, "sites": [["La", "4c", 0, 0.1544, 0.25], ["La", "8f", 0, 0.425, 0.1122], ["Ir", "4c", 0, 0.8265, 0.25], ["Ir", "8f", 0, 0.1019, 0.0415], ["Zn", "8f", 0, 0.2772, 0.5771]], "relaxed_in": "r²SCAN", "starting_structure": "a calculated one from the Alexandria database"}, "values": {"plasma_frequency_eV": 2.66, "rms_fermi_velocity_1e5_m_per_s": 3.35, "resistivity_times_mean_free_path_1e-16_ohm_m2": 24.6, "lowest_plasma_frequency_eV": 2.33, "highest_plasma_frequency_eV": 3.2, "resistivity_times_mean_free_path_along_best_axis_1e-16_ohm_m2": 17.2, "resistivity_times_mean_free_path_along_worst_axis_1e-16_ohm_m2": 33.1}, "ground_state": {"method": "r²SCAN", "program": "dft", "energy_above_hull_meV_per_atom": 66, "magnetic_order": "none"}, "notes_on_the_results": {"notes": ["The plasma frequency is 3.20 eV along a, 2.36 along b and 2.33 along c, with a root mean square of 2.66. On their own k-mesh, these sums have 0.53 states per eV and atom at the Fermi level.", "The resistivity times λ is 17.2 × 10⁻¹⁶ Ω m² along a, 29.9 along b and 33.1 along c, with a harmonic mean of 24.6."]}, "run_times": {"this_property": ["r²SCAN single point with band energies, 7 runs (16 atoms, 180 k-points): from 21 s (bands at 54 k-points) to 1.8 min (bands at 320 k-points) on 16 vCPUs, summing to 6.0 min.", "BoltzTraP2, band interpolation and Boltzmann transport, 4 runs (16 atoms, 9 bands): from 3 s (54 irreducible k-points) to 6 s (740 irreducible k-points) on 4 vCPUs (AMD EPYC), summing to 16 s.", "Together these used 96 vCPU-minutes."]}}